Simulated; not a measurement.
{"formula": "MgPdInSn", "space_group": "P3m1", "property": "electric field gradients and quadrupole couplings", "method": {"name": "r²SCAN", "program": "our DFT code", "known_error": "In our tests on 74 crystals, 83 quadrupole couplings of various elements lay typically 10% from the measured ones, and within 25% four times in five, though small ones can be far off."}, "notes": ["The gradients are for atoms at rest. Vzz is the tensor's principal value of largest size. A coupling is the size of eQVzz/h, for the isotope's tabulated quadrupole moment Q (Stone, IAEA, INDC(NDS)-0833, 2021).", "Spin–orbit coupling is left out, which can move the gradients at and beside In and Sn. In our tests it moved some heavy elements' by next to nothing, and Bi's in Bi₂Se₃ by over half.", "The gradient at Pd is what is left of large parts that cancel. In our repeats of gradients over 0.3 × 10²¹ V/m² that passed our other checks, our DFT code's and VASP's sizes differed by over a quarter at 3 of 36 sites of Pd and 12 of 55 of Pt.", "The remaining notes are on the crystal's structure and ground state.", "r²SCAN puts grey tin, the reference for Sn, about 0.1 eV per atom too far below white tin, the metal (against the real difference in Mehl et al., arXiv:2010.07168). So a metal's formation energy can be about 0.1 eV too high for each Sn atom, as our fit to measured intermetallics also finds, with a wide scatter. That changes its energy above the hull only where elemental Sn is a competing phase."], "caution": "Some of these results are doubtful; see the notes after them.", "structure": {"cell": {"a": 4.434, "c": 5.403}, "sites": [["Mg", "1a", 0, 0, 0], ["Pd", "1b", "1/3", "2/3", 0.15], ["In", "1b", "1/3", "2/3", 0.6555], ["Sn", "1c", "2/3", "1/3", 0.3425]], "relaxed_in": "r²SCAN", "starting_structure": "a calculated one from the Alexandria database"}, "values": {"sites": {"Mg": {"Vzz_1e21_V_per_m2": 1.93, "asymmetry": 0.0, "isotope": "25Mg", "quadrupole_coupling_size_MHz": 9.3, "highest_NQR_line_MHz": 2.79}, "Pd": {"Vzz_1e21_V_per_m2": -1.72, "asymmetry": 0.0, "isotope": "105Pd", "quadrupole_coupling_size_MHz": 27.4, "highest_NQR_line_MHz": 8.22}, "In": {"Vzz_1e21_V_per_m2": -19.5, "asymmetry": 0.0, "Vzz_axis": "along c (towards a neighbouring Pd)", "isotope": "115In", "quadrupole_coupling_size_MHz": 364, "highest_NQR_line_MHz": 60.7}, "Sn": {"Vzz_1e21_V_per_m2": null}}}, "ground_state": {"method": "r²SCAN", "program": "our DFT code", "energy_above_hull_meV_per_atom": 74, "magnetic_order": "none"}, "notes_on_the_results": {"notes": ["In 10²¹ V/m², Vzz comes out as +1.18 (asymmetry 0.00) at Sn. That isn't given as a value, since it changes much with the k-points.", "By Löwdin's projections, In's p orbital along the axis of Vzz holds 0.91 electrons, and the two across it 0.67 each on average. These counts move charge from anions to cations, so they compare only between sites with like neighbours, and to about 0.03 electron. In our tests such counts followed large changes of a gradient, but not always those of about 10%.", "At Mg and Pd, a coarser mesh of k-points may change the gradient by up to a quarter, or by 0.04 × 10²¹ V/m² where it is small."]}, "run_times": {"this_property": ["Our DFT code, r²SCAN single point with electric field gradients (4 atoms, 12,348 k-points): 32 s on 16 vCPUs (AMD EPYC).", "Our DFT code, r²SCAN single point with electric field gradients (4 atoms, 4,500 k-points): 39 s on 4 vCPUs (AMD EPYC).", "Our DFT code, r²SCAN single point (4 atoms, 2,250 k-points): 27 s on 4 vCPUs (AMD EPYC).", "Together these used 13 vCPU-minutes."]}}